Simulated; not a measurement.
{"formula": "GaAlSb2", "space_group": "R3m", "property": "band gap's change with temperature", "method": {"name": "the non-adiabatic theory of Allen, Heine and Cardona, with r²SCAN's electrons and harmonic phonons from displaced atoms in a supercell, and a learned potential's thermal expansion", "program": "VASP 6.6.1, with our DFT code for the Born charges, the electronic permittivity and the expansion's effect on the gap; UPET 0.3.1 for the learned potentials; phonopy 4.13.0 to test the phonons; and our own scripts for the force constants, the longest polar waves, Fröhlich's estimate and the expansion", "known_error": "In our tests on tetrahedral group IV, III–V and II–VI semiconductors, 12 slopes near 300 K were typically 12% off measurement, mostly too gentle, and 15 zero-point shifts 40% off (most against the values in Miglio et al., arXiv:2011.12765), mostly too large in size, but other crystals may err far more: in LiH the method missed nearly all of the gap's measured fall from 0 to 300 K."}, "notes": ["Each shift, and each change of the cell, is from the static crystal, whose atoms are at rest. A band edge's shift is positive upward in energy. The edges' wave vectors are the ground state's, and a real or warm crystal may order its valleys otherwise. Excitons, spin–orbit coupling and the phonons' anharmonicity are left out.", "The thermal expansion is by the quasi-harmonic approximation to first order, in the learned potential PET-OMAD, on a structure that the potential relaxed and DFT didn't. Its strains are put on the cell that is given, and DFT gives their effect on the gap.", "Such potentials' expansions are typically 10 to 20% off measurement, and sometimes far more, and they often err on which axis expands more.", "The phonons were calculated in one supercell, of 108 atoms and with one wave vector for its electrons, and interpolated to a mesh of 26×26×26, with a correction for longer polar waves.", "With Sb, spin–orbit coupling can change an edge and its shift.", "The vibrations are calculated without rVV10, in the cell that was relaxed with it.", "Fröhlich's binding, αħω, is what the field of the polar phonons alone would give a carrier at its band edge, and is only for comparison. Its mass is the square of the mean of √m over directions and over the edge's bands, a polar phonon's energy from the edge.", "The gap at 300 K is the ground state's gap without spin–orbit coupling plus the shift, so it has that gap's error.", "The remaining notes are on the crystal's structure and ground state.", "Without spin–orbit coupling, a narrow gap in r²SCAN+rVV10 of a compound of Sb, Te, Hg or Tl can be too wide as well as too narrow.", "With spin–orbit coupling a gap in r²SCAN+rVV10 is usually too narrow, so it needn't be nearer the real one than the gap without."], "values": {"slope_at_300_K_meV_per_K": -0.31, "zero_point_shift_meV": -46, "shift_at_300_K_meV": -111, "change_from_0_to_300_K_meV": -65, "band_gap_at_300_K_in_r²SCAN+rVV10_eV": 0.59, "by_vibrations_at_a_fixed_lattice": {"slope_at_300_K_meV_per_K": -0.26, "zero_point_shift_meV": -29, "shift_at_300_K_meV": -89}, "by_thermal_expansion": {"slope_at_300_K_meV_per_K": -0.05, "zero_point_shift_meV": -17, "shift_at_300_K_meV": -22}, "valence_edge_at_a_fixed_lattice": {"at": "Γ", "slope_at_300_K_meV_per_K": 0.15, "zero_point_shift_meV": 19, "shift_at_300_K_meV": 53}, "conduction_edge_at_a_fixed_lattice": {"at": "Γ", "slope_at_300_K_meV_per_K": -0.11, "zero_point_shift_meV": -10, "shift_at_300_K_meV": -37}, "frohlich_coupling": {"hole": 0.086, "electron": 0.037}, "frohlich_binding_meV": {"hole": 3, "electron": 1}, "frohlich_mass_m_e": {"hole": 0.35, "electron": 0.065}, "mean_electronic_permittivity": 12.5, "mean_static_permittivity": 13.7, "mean_polar_phonon_meV": 33, "mean_phonon_meV": 22, "rms_displacement_along_one_axis_pm": {"Al": {"0 K": 5.4, "300 K": 10.5}, "Ga": {"0 K": 4.5, "300 K": 10.7}, "Sb": {"0 K": 3.9, "300 K": 9.8}}, "volume_change_in_a_learned_potential_percent": {"0 K": 0.35, "300 K": 0.45}, "axes_change_at_300_K_in_a_learned_potential_percent": {"a": 0.16, "c": 0.14}}, "structure": {"cell": {"a": 4.338, "c": 21.234}, "sites": [["Ga", "3a", 0, 0, 0], ["Al", "3a", 0, 0, 0.4997], ["Sb", "3a", 0, 0, 0.1246], ["Sb", "3a", 0, 0, 0.6253]], "relaxed_in": "r²SCAN+rVV10", "starting_structure": "a calculated one from the Materials Project"}, "ground_state": {"method": "r²SCAN+rVV10", "program": "our DFT code", "energy_above_hull_meV_per_atom": 3, "band_gap_eV": 0.7, "band_gap_with_spin_orbit_eV": 0.49, "magnetic_order": "none"}, "notes_on_the_results": {"notes": ["A second learned potential, PET-MAD, gives its own expansion, likewise of a structure that it relaxed, which moves the gap by −17 meV at 0 K and −29 meV at 300 K, with a slope of −0.074 meV/K.", "Halving that mesh moves the shifts at 0 and 300 K by 2 and 1 meV, and the slope by 0.00 meV/K.", "In VASP's runs for the vibrations, the gap between the wave vectors of the ground state's edges is 0.70 eV before any shift."]}, "run_times": {"this_property": ["Our DFT code, r²SCAN single point (4 atoms, 392 k-points): 8 s on 4 vCPUs (AMD EPYC).", "Our DFT code, r²SCAN DFPT permittivity and Born charges with their ground state (4 atoms, 392 k-points, further k-points of its own for the field's response): 36 s on 16 vCPUs (AMD EPYC).", "The learned potential PET-OMAD, relaxation, and quasi-harmonic phonons in supercells (4-atom unit cell): 40 s on 4 vCPUs (AMD EPYC).", "Our DFT code, r²SCAN+rVV10 single point, 7 runs (4 atoms, 392 k-points): 9 to 11 s each on 4 vCPUs (AMD EPYC), summing to 65 s.", "Our DFT code, r²SCAN+rVV10 single point with band energies, 7 runs (4 atoms, 196 k-points, bands at 39 k-points): 9 to 11 s each on 4 vCPUs (AMD EPYC), summing to 73 s.", "The learned potential PET-MAD, relaxation, and quasi-harmonic phonons in supercells (4-atom unit cell): 44 s on 4 vCPUs (Intel Xeon)."]}}